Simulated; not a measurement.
{"formula": "Mg2Ga5Al2", "space_group": "P-1", "property": "orbital make-up of the electronic states", "method": {"name": "r²SCAN, with Löwdin's projections of the states", "program": "our DFT code", "known_error": "In our tests on 61 crystals, our DFT code and VASP agreed within 0.05 eV on a centre and 1 point on a share nine times in ten, but another choice of orbitals often changes a share by 10 to 60% of itself, and typically moves a centre by 0.1 eV, or by 0.3 for an early metal's d and 0.7 for a metal's p."}, "notes": ["Our DFT code projects the states on free atoms' orbitals, made orthogonal by Löwdin's method, and our own script averages over energy, so counts and shares are approximate.", "A shell's centre is the mean energy of the middle 80% of its filled states, over all its element's atoms, and its marks are the means around their 10% and 90% points. Its count includes its share of the bonds, so a formally empty shell has one too.", "Energies are from the Fermi level, and states are counted down to −17 eV. A shell may have gaps between its marks, so its centre is a mean and needn't be a level. Weight in a distant band can pull a mark far out, and the centre too.", "Densities of states are of both spins, and are converged to about 5%, except beside narrow peaks and in dips. Those at the Fermi level are averaged over about 0.1 eV, so beside a steep edge they take in its tail.", "The rest of the states lies in shells that aren't named, such as most elements' outer s, or in no orbital, as between the atoms. Most metals' empty p shells aren't projected on, so their neighbours' counts and shares take in part of that weight.", "The remaining notes are on the crystal's structure and ground state.", "The crystal's structure is within 0.1 Å of space group C2/m."], "values": {"filled_shells": {"Ga 4s": {"electrons_per_atom": 1.3, "centre_eV": -5.67, "lower_mark_eV": -9.6, "upper_mark_eV": -1.4}, "Ga 4p": {"electrons_per_atom": 2.2, "centre_eV": -3.51, "lower_mark_eV": -8.2, "upper_mark_eV": -0.6}, "Al 3p": {"electrons_per_atom": 2.1, "centre_eV": -4.09, "lower_mark_eV": -8.7, "upper_mark_eV": -0.8}}, "states_at_the_fermi_level_per_eV_per_atom": 0.34, "mean_states_per_eV_per_atom_in_ranges_from_the_fermi_level": {"−1.5 to 0 eV": 0.35, "−0.3 to 0 eV": 0.32, "0 to 0.3 eV": 0.36, "0 to 1.5 eV": 0.36}, "shares_at_the_fermi_level_percent": {"Ga 4p": 58, "Al 3p": 15, "Ga 4s": 14, "the rest": 14}, "states_at_the_fermi_level_per_eV_per_atom_of_its_element": {"Ga 4s": 0.085, "Ga 4p": 0.35, "Al 3p": 0.22}}, "structure": {"cell": {"a": 3.012, "b": 6.376, "c": 9.527, "alpha": 102.92, "beta": 98.91, "gamma": 103.51}, "sites": [["Mg", "2i", 0.3997, 0.698, 0.1023], ["Ga", "1a", 0, 0, 0], ["Ga", "2i", 0.1862, 0.599, 0.7721], ["Ga", "2i", 0.4125, 0.2284, 0.5917], ["Al", "2i", 0.1941, 0.0871, 0.3047]], "relaxed_in": "r²SCAN", "starting_structure": "a calculated one from the Alexandria database"}, "ground_state": {"method": "r²SCAN", "program": "our DFT code", "energy_above_hull_meV_per_atom": 145, "magnetic_order": "none"}, "notes_on_the_results": {"notes": ["Within 1.5 eV of the Fermi level the density of states, per eV and atom and averaged over about 0.1 eV, is highest (0.41) at −1.25 eV. Within 1.5 eV of the Fermi level it is lowest (0.31) at −0.25 eV."]}, "run_times": {"this_property": ["Our DFT code, r²SCAN single point with density of states (9 atoms, 288 k-points, 2,024-point k-mesh for the density of states): 61 s on 16 vCPUs (Intel Xeon)."]}}